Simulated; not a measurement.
{"formula": "CsAuCl3", "space_group": "I4/mmm", "property": "relaxed structure and ground state", "method": {"name": "PBE", "program": "VASP 6.6.1", "in_general": "The crystal is relaxed with density functional theory in VASP, a plane-wave PAW code, using PBE, a GGA functional, with spin. DFT starts from a learned potential's guess (PET-MAD or PET-OMat) where that lies near the starting structure, and from the starting structure too where the guess goes far. A few collinear magnetic orders are tried wherever a moment survives, and the relaxation keeps the starting symmetry unless such an order lowers it. All this is at 0 K, for perfectly ordered crystals, without zero-point energy, spin–orbit coupling, a Hubbard U or long-range dispersion forces. VASP gives the energies, forces and stresses, and our own optimiser moves the atoms and the cell, with the stress corrected for the finite cutoff."}, "structure": {"cell": {"a": 7.632, "c": 11.304}, "sites": [["Cs", "4d", 0, 0.5, 0.25], ["Au", "2a", 0, 0, 0], ["Au", "2b", 0, 0, 0.5], ["Cl", "4e", 0, 0, 0.2043], ["Cl", "8h", 0.2823, 0.2823, 0]], "relaxed_in": "PBE", "starting_structure": "a measured one from the Crystallography Open Database", "before_relaxation": {"space_group": "I4/mmm", "cell": {"a": 7.49, "c": 10.87}, "sites": [["Cs", "4d", 0, 0.5, 0.25], ["Au", "2a", 0, 0, 0], ["Au", "2b", 0, 0, 0.5], ["Cl", "4e", 0, 0, 0.212], ["Cl", "8h", 0.272, 0.272, 0]]}}, "values": {"volume_Å3_per_atom": 32.92, "density_g_per_cm3": 4.4, "formation_energy_eV_per_atom": -1.098, "band_gap_eV": 0.92, "least_direct_gap_eV": 0.93, "magnetic_order": "none"}, "measured": ["Measured at an unlisted temperature: a = 7.490 Å and c = 10.870 Å (Elliott and Pauling, Journal of the American Chemical Society, 1938; COD 1010201). Cells that old were often given in kX units, and so may be 0.2% too short. The relaxed volume is 8.0% larger. In the measured cell, the relaxed fractional coordinates put every atom within 0.11 Å of its measured place."], "notes_on_the_results": {"notes": ["Relaxed CsAuCl₃: space group I4/mmm, 10 atoms in the primitive cell, 32.92 Å³ per atom, 4.40 g/cm³", "Neighbours: Cs has 12 Cl (4 at 3.85 and 8 at 3.92 Å) [distorted CsCl₁₂ cuboctahedron]. Au1 has 6 Cl (2 at 2.31 and 4 at 3.05 Å, the nearest two 180° apart). Au2 has 4 Cl at 2.35 Å [AuCl₄ square]. Cl1 has 1 Au at 2.31 Å and 4 Cs at 3.85 Å. Cl2 has 2 Au at 2.35 and 3.05 Å (180° apart) and 4 Cs at 3.92 Å.", "Formation energy: −1.098 eV per atom, from bcc Cs (space group Im-3m), fcc Au (space group Fm-3m) and Cl₂ molecules.", "Magnetism: no moments survive from a start with parallel spins.", "Band gap (PBE): 0.92 eV, indirect, from a point near k = (0.42, 0, 0.01) to the zone-boundary point k = (0.5, 0, 0.5). At their nearest, the two edges' k-points lie 0.28 Å⁻¹ apart. The least direct gap is 0.93 eV, at a point near k = (0.47, 0, 0). Here k is in the reciprocal axes of the conventional cell."]}, "run_times": {"this_calculation": ["VASP, PBE single point (10 atoms, 16 k-points, spin-polarised, light settings): 50 s on 16 vCPUs (AMD EPYC).", "The learned potential PET-OMat, finite-difference Hessian to precondition DFT's relaxation, 3 runs (10 atoms): 9 to 12 s each on 4 vCPUs (Intel Xeon), summing to 32 s.", "VASP, PBE relaxation, 3 runs (10 atoms): from 81 s (3×3×3 k-mesh, 3 steps) to 1.9 min (75 k-points, 3 steps) on 16 vCPUs (AMD EPYC), summing to 4.9 min.", "VASP, PBE single point with band energies (10 atoms, 75 k-points, bands at 111 k-points): 3.2 min on 16 vCPUs (AMD EPYC).", "Together these used 2.4 vCPU-hours."]}}